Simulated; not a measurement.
{"formula": "HoIr2", "space_group": "Fd-3m", "property": "relaxed structure and ground state", "method": {"name": "HSEsol", "program": "our DFT code", "in_general": "The crystal is relaxed with density functional theory in our DFT code, a plane-wave PAW code, using HSEsol, a hybrid of PBEsol with a quarter of exact exchange at short range, with spin. DFT starts from a learned potential's guess (PET-MAD or PET-OMat) where that lies near the starting structure, and from the starting structure too where the guess goes far. A few collinear magnetic orders are tried wherever a moment survives, and the relaxation keeps the starting symmetry unless such an order lowers it. All this is at 0 K, for perfectly ordered crystals, without zero-point energy, spin–orbit coupling, a Hubbard U or long-range dispersion forces. Here r²SCAN relaxes each crystal first and searches its magnetic orders. HSEsol then relaxes it again on a coarser k-mesh, and its energy is corrected to the usual mesh by the change that r²SCAN shows between the two. In HSE06, where we tested it, that leaves an error of about 2 meV per atom in an insulator, and up to 20 in a metal. Where both functionals give a crystal no moments and a gap of over 0.15 eV, and r²SCAN shows that the coarser mesh displaces its structure, that is corrected in the same way.", "caveats": ["Holding 4f in the core can leave false steps in formation energy against La and Lu, which keep it in the valence. We haven't measured them in HSEsol. A frozen 4f shell overstates the lanthanides' contraction. In our r²SCAN tests against measured cells, insulators' volumes were typically 2% too large with Pr or Nd and 1 to 2% too small with Dy to Tm, against 0.5% too large with Y, La or Lu.", "HSEsol keeps HSE06's screening length, which HSE06's authors chose partly by its agreement with 13 solids' measured band gaps.", "Our PAW files hold the 4f electrons of Ho in the core, as those of a trivalent ion, so its 4f moments and levels are left out unless a method treats that shell by name."]}, "notes": ["Ho is calculated as trivalent, with its 4f electrons held in the core, so their moment and levels are left out. Its PAW file is pslibrary's, regenerated by Quantum ESPRESSO 7.5's atomic code with an added f projector that was set by agreement with VASP.", "Holding 4f in the core can leave false steps in formation energy against La and Lu, which keep it in the valence. We haven't measured them in HSEsol. A frozen 4f shell overstates the lanthanides' contraction. In our r²SCAN tests against measured cells, insulators' volumes were typically 2% too large with Pr or Nd and 1 to 2% too small with Dy to Tm, against 0.5% too large with Y, La or Lu.", "HSEsol began from r²SCAN's result, and ran on a coarser k-mesh. Its energy is corrected to the usual mesh by the change that r²SCAN shows between the two, which in a metal leaves it uncertain by 5 to 20 meV per atom."], "values": {"volume_Å3_per_atom": 17.12, "density_g_per_cm3": 17.76, "formation_energy_eV_per_atom": -0.9, "band_gap_eV": 0.0, "magnetic_order_without_4f_moments": "none"}, "structure": {"origin_choice": 2, "cell": {"a": 7.434}, "sites": [["Ho", "8a", 0.125, 0.125, 0.125], ["Ir", "16d", 0.5, 0.5, 0.5]], "relaxed_in": "HSEsol", "starting_structure": "a measured one from the Crystallography Open Database", "before_relaxation": {"space_group": "Fd-3m", "origin_choice": 2, "cell": {"a": 7.503}, "sites": [["Ho", "8a", 0.125, 0.125, 0.125], ["Ir", "16d", 0.5, 0.5, 0.5]]}}, "measured": ["Measured at an unlisted temperature: a = 7.503 Å (Felcher and Koehler, Physical Review 131, 1518, 1963; COD 1523599). The relaxed volume is 2.7% smaller."], "notes_on_the_results": {"notes": ["Relaxed HoIr₂: space group Fd-3m, 6 atoms in the primitive cell, 17.12 Å³ per atom, 17.76 g/cm³", "Neighbours: Ho has 12 Ir at 3.08 Å and 4 Ho at 3.22 Å. Ir has 6 Ir at 2.63 Å and 6 Ho at 3.08 Å [icosahedron].", "Formation energy: −0.900 eV per atom, from hcp Ho (space group P6_3/mmc, with weak ferromagnetic 5d moments in HSEsol) and fcc Ir (space group Fm-3m).", "Magnetism: no moments. Ho's 4f moment is left out, since its 4f electrons are held in the core. No lower state with moments came from a search in r²SCAN, or from a start with high spins in HSEsol.", "r²SCAN had relaxed the crystal to 17.63 Å³ per atom.", "Band gap (HSEsol): none, so it is a metal."]}, "run_times": {"this_calculation": ["Our DFT code, r²SCAN single point, 7 runs (6 atoms): from 6 s (5×5×5 k-mesh) to 11 s (1,024 k-points) on 4 vCPUs (Intel Xeon), summing to 62 s.", "Our DFT code, r²SCAN relaxation (6 atoms, 7×7×7 k-mesh, 5 steps): 13 s on 4 vCPUs (Intel Xeon).", "Our DFT code, HSEsol single point, 3 runs (6 atoms, 5×5×5 k-mesh): from 17 s to 38 s (spin-polarised) on 16 vCPUs (AMD EPYC), summing to 84 s.", "Our DFT code, HSEsol relaxation (6 atoms, 5×5×5 k-mesh, 5 steps): 63 s on 16 vCPUs (AMD EPYC).", "Together these used 44 vCPU-minutes."]}}